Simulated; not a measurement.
{"formula": "TlLaHgTe3", "space_group": "Cmcm", "property": "relaxed structure and formation energy", "method": {"name": "r²SCAN+rVV10", "program": "our DFT code"}, "notes": ["A learned potential took the relaxation's first steps, and DFT finished it. No distortion of lower symmetry was looked for, except any that an order of spins or orbitals brings, so the crystal may be unstable against one.", "The values with spin–orbit coupling rest on a further run, with no atom moved. All the others leave it out. In our tests on six compounds, our DFT code and VASP differed by 0.01 eV per atom on average in the coupling's effect on the formation energy.", "The hull is built from a list of measured and predicted phases of these elements, in the same method. Most of those were relaxed by a learned potential and then loosely by DFT, which in a few left the potential's cell as it was.", "Without spin–orbit coupling, which lowers free atoms of Tl, Pb, Bi and Po, the cohesive energy is too high.", "A label such as Te1 counts that element's sites, in the structure's order.", "Our list of phases has no other structure of this formula, so none was compared.", "The gap in r²SCAN+rVV10 is typically 20 to 30% too narrow, by our tests.", "With spin–orbit coupling a gap in r²SCAN+rVV10 is usually too narrow, so it needn't be nearer the real one than the gap without."], "structure": {"cell": {"a": 4.558, "b": 15.131, "c": 11.937}, "sites": [["Tl", "4c", 0, 0.2411, 0.25], ["La", "4a", 0, 0, 0], ["Hg", "4c", 0, 0.5348, 0.25], ["Te", "4c", 0, 0.915, 0.25], ["Te", "8f", 0, 0.356, 0.5591]], "relaxed_in": "r²SCAN+rVV10", "before_relaxation": {"source": "a calculated one from the Open Quantum Materials Database", "space_group": "Cmcm", "cell": {"a": 4.553, "b": 15.464, "c": 11.951}, "sites": [["Tl", "4c", 0, 0.241, 0.25], ["La", "4a", 0, 0, 0], ["Hg", "4c", 0, 0.5355, 0.25], ["Te", "4c", 0, 0.9159, 0.25], ["Te", "8f", 0, 0.3571, 0.5569]]}}, "values": {"formation_energy_eV_per_atom": -0.936, "energy_above_hull_meV_per_atom": 5, "cohesive_energy_eV_per_atom": 3.41, "band_gap_eV": 1.37, "gap_is_direct": true, "least_direct_gap_eV": 1.37, "density_g_per_cm3": 7.48, "volume_Å3_per_atom": 34.31, "magnetic_order": "none", "formation_energy_with_spin_orbit_eV_per_atom": -0.919, "band_gap_with_spin_orbit_eV": 1.19, "least_direct_gap_with_spin_orbit_eV": 1.19, "dimensions_of_bonding": 3, "is_polar": false, "nearest_neighbours_Å": {"Hg–Te": 2.82, "La–Te": 3.23, "Tl–Te": 3.48}, "neighbours": {"Tl": "8 Te (2 at 3.48, 4 at 3.54 and 2 at 4.08 Å) and 2 Hg at 3.87 Å", "La": "6 Te (4 at 3.23 and 2 at 3.25 Å) and 4 Hg at 3.79 Å [LaTe₆ octahedron, angles 86 to 94°]", "Hg": "4 Te (2 at 2.82 and 2 at 2.91 Å) and 4 La at 3.79 Å [HgTe₄ tetrahedron, angles 103 to 111°]", "Te1": "2 Hg at 2.91 Å (103° apart), 2 La at 3.25 Å and 2 Tl at 3.48 Å", "Te2": "1 Hg at 2.82 Å, 2 La at 3.23 Å and 3 Tl (2 at 3.54 and 1 at 4.08 Å)"}, "lowest_mixture_of_other_formulas": [{"formula": "Tl2Hg3Te4", "space_group": "C2/c", "share_of_atoms": 0.409, "formation_energy_eV_per_atom": -0.239, "structure_is_from": "the Materials Project"}, {"formula": "TlLaTe2", "space_group": "R-3m", "share_of_atoms": 0.303, "formation_energy_eV_per_atom": -1.321, "structure_is_by_analogy": true}, {"formula": "La6Te11", "space_group": "C222", "share_of_atoms": 0.258, "formation_energy_eV_per_atom": -1.717, "structure_is_from": "our own calculations"}, {"formula": "Hg", "share_of_atoms": 0.03}], "energy_above_that_mixture_meV_per_atom": 5}, "notes_on_the_results": {"notes": ["Through its 8 Te, Tl shares faces with 2 Tl, edges with 4 Tl, 6 La and 3 Hg, and corners with 4 La and 4 Hg. Through its 6 Te, La shares edges with 6 Tl, 2 La and 4 Hg, and corners with 4 Tl and 2 La (La–Te–La 133°). Through its 4 Te, Hg shares edges with 3 Tl and 4 La, and corners with 4 Tl and 2 Hg (Hg–Te–Hg 103°).", "The formation energy is relative to hcp Tl, double hcp La, solid Hg and trigonal Te.", "No moments survive from a start with parallel spins.", "The band gap is direct, at a point near k = (0, 0.35, 0). Here k is in the reciprocal axes of the conventional cell."], "on_the_method": {"known_error": "On compounds with a large volume per atom in our tests, it missed measured formation enthalpies by 0.06 eV per atom and volumes by 1.7% on average. Its competing phases and elements may have used any of our builds. Put on one zero, their energies agreed within 0.13 meV per atom in nine of ten, but about one magnetic run in fifty ended in another state."}}, "run_times": {"relaxation_and_ground_state": ["The learned potential PET-MAD, first guess at the structure, which DFT may not use (12 atoms): 8 s on 4 vCPUs (Intel Xeon).", "Our DFT code, r²SCAN+rVV10 single point, 2 runs (12 atoms): 17 s (20 k-points) and 40 s (24 k-points, spin-polarised) on 4 vCPUs (Intel Xeon).", "Our DFT code, r²SCAN+rVV10 relaxation (12 atoms, 24 k-points, 8 steps): 56 s on 4 vCPUs (Intel Xeon).", "Our DFT code, r²SCAN+rVV10 relaxation (12 atoms, 96 k-points, 4 steps): 17 s on 16 vCPUs (Intel Xeon).", "Our DFT code, r²SCAN+rVV10 single point with band energies (12 atoms, 24 k-points, bands at 49 k-points): 15 s on 16 vCPUs (Intel Xeon).", "Our DFT code, r²SCAN+rVV10 single point with band energies, 3 runs (12 atoms, 24 k-points): from 22 s (bands at 7 k-points) to 39 s (bands at 21 k-points) on 4 vCPUs (Intel Xeon), summing to 92 s.", "Our DFT code, r²SCAN+rVV10+SOC single point with band energies, 2 runs (12 atoms, 20 k-points): 22 s (bands at 13 k-points) and 27 s (with a search for the band edges over many further k-points) on 16 vCPUs (Intel Xeon).", "Together these used 36 vCPU-minutes."]}}